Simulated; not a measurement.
{"formula": "Lu3Pt", "space_group": "Pnma", "property": "Bader charges", "method": {"name": "r²SCAN, with Bader's analysis of the density", "program": "our DFT code", "known_error": "In our tests on over 100 crystals, our DFT code's and VASP's mean charges of an element differed by 0.01 e in the median, and by about 0.3 e at most, in perchlorates, where our DFT code's match a calculation with all the electrons."}, "notes": ["A Bader charge is not an oxidation state: in a salt it's usually smaller, and in an alloy it also counts how the atoms share the space.", "Our own script averages the atoms' charges, and gives any maximum of the density on a bond between two like atoms of a non-metal or metalloid to those atoms.", "Electrons between the atoms, as in an electride, count as an atom's unless the density has a maximum there.", "The values leave out spin–orbit coupling."], "caution": "The crystal's structure or ground state is in some doubt; see the notes after the results.", "values": {"mean_charges_e": {"Lu": 1.0, "Pt": -2.99}, "mean_basin_volumes_Å3": {"Lu": 21.5, "Pt": 36.6}}, "structure": {"cell": {"a": 6.89, "b": 9.281, "c": 6.321}, "sites": [["Lu", "4c", 0.025, 0.25, 0.1234], ["Lu", "8d", 0.1805, 0.0597, 0.6839], ["Pt", "4c", 0.3926, 0.25, 0.9571]], "relaxed_in": "r²SCAN", "starting_structure": "a calculated one from the Materials Project"}, "ground_state": {"method": "r²SCAN", "program": "our DFT code", "energy_above_hull_meV_per_atom": 17, "magnetic_order": "ferromagnetic", "kind_of_order_is_decided_in_this_method": false}, "notes_on_the_results": {"notes": ["The remaining notes are on the crystal's structure and ground state.", "The magnetic order is undecided, since the lowest states are too close to rank with confidence. DFT often gives a metal weak moments that the real one lacks, so this one's may not be real."]}, "run_times": {"this_property": ["Our DFT code, r²SCAN single point with Bader charges (16 atoms, 240 k-points, spin-polarised): 2.4 min on 16 vCPUs (AMD EPYC)."]}}